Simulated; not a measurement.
{"material": "amorphous Al₀.₇Tm₀.₃O₁.₅ on monolayer WSe₂", "family": "amorphous insulators on monolayer channels", "design": {"channel": "WSe2", "host": "Al", "guest": "Tm", "share": 0.3, "nitrogen": 0}, "what": "one periodic stack of amorphous Al₀.₇Tm₀.₃O₁.₅ and monolayer WSe₂, with two interfaces", "formula": "Al38Tm16W12H8O85Se24", "method": "A stack is periodic, with one perfect trigonal prismatic sheet of 12 formula units between the two faces of a film of the insulator. The film was melted and quenched alone by the learned potential PET-MAD, with every mass set to 25 u, and four hydrogens on each face, which extra anions balance (two H₂O in an oxide). Restraints kept it within 21 Å, the anions apart, and each hydrogen on an anion near its face. That potential, with D3's dispersion, laid the sheet on the film and set the stack's height. Then r²SCAN+rVV10 relaxed its atoms for up to about eight steps at Γ, and r²SCAN at one other k-point lined up the sheet and the film's middle by the potentials at their atoms. The insulator's edges are medians over 6 cells of the glass alone, which PET-MAD quenched and r²SCAN relaxed. They are from PBE0 with 1/ε∞ of exact exchange, in one snapshot of PET-MAD's zero-point and 300 K vibrations. The sheet is cut from the 2H crystal, as r²SCAN+rVV10 relaxes that. Its edges are the free sheet's in HSE06, each moved as spin–orbit coupling moves r²SCAN's. The code is our DFT code, but for the crystal, the spin–orbit shifts and the glass's ε∞, which are VASP's.", "check_against_measurements": {"summary": "This method failed its check, against 20 barriers for holes by photoemission on MoS₂ and WS₂ of one or more layers. A change of insulator was 1.31 eV off (root mean square), where 0.5 was allowed and predicting no change gives 1.28. The values were 1.0 eV off, and the worst, one each of TiO₂ and ZnO, 2.5 eV. Three changes of channel on silica were 0.95 eV off, against 0.57. Six conduction edges by internal photoemission were from 0.4 eV too low to 1.4 eV too high. These figures are from before hydrogen was tethered to the anions in the melt. The channel's gap, which the barrier for electrons subtracts, is unchecked, as are the density, the permittivity and the bonds.", "properties": {}}, "known_limit": "Where our DFT code holds a lanthanide's 4f shell in the core, it uses pslibrary's PAW files with an added f projector. That projector was set by agreement with VASP, so a repeat in VASP isn't wholly independent.", "caveats": ["The barriers rest on the dipoles of the film's faces, which the potential and the assumed amount of hydrogen set, and the standard errors leave that out. The potential feels no long-range field, and nothing keeps a film unpolarised. So a stack's barriers are for the film's middle, between faces whose own can differ by 2 eV. An insulator that is grown on a sheet may meet it quite differently, and its screening of the sheet's gap isn't included.", "A stack has a gap if r²SCAN gives it over 0.3 eV at its one k-point. The others are averaged in, and the mean is unsound if they are the majority.", "The learned potential treated Tm as Lu. DFT has Tm with its 4f shell in the core, so the edges leave out any 4f levels.", "By our own rule, a cell is partly crystallised if its cations' strongest Bragg peak is over half a perfect crystal's. Glassy ones have 0.15 to 0.4 of it, and some lie between.", "The hybrid's gaps of these glasses can miss those of real films by about 2 eV either way. Silica's is 9.9 eV against a measured 8.9 (Afanas'ev and Stesmans, 2000).", "The quick quench leaves defects in some films, such as molecules of water, or silicon with under four anions."], "this_stack": {"electron_barrier_ev": 1.442, "hole_barrier_ev": 3.345, "r2scan_gap_at_one_k_point_ev": 2.277}, "mean_of_all_stacks": {"electron_barrier_ev": 1.728, "hole_barrier_ev": 3.062, "percent_with_a_gap": 100.0}, "partly_crystallised": false, "strongest_bragg_peak_of_the_cations": 0.221, "closest_pair_across_without_hydrogen": {"atoms": "Se–O", "angstrom": 2.96}, "hydrogens_on_no_anion": 0, "oxygens_with_two_or_more_hydrogens": 0, "quench_ps": 15.0, "structure_from_learned_potential": {"lattice_angstrom": [[11.424, 0.0, 0.0], [-5.712, 9.894, 0.0], [0.0, 0.0, 26.51]], "sites_fractional": [["W", 0.1685, 0.6702, 0.0609], ["Se", 0.8369, 0.3389, 0.9984], ["Se", 0.8356, 0.3367, 0.1238], ["W", 0.335, 0.0041, 0.0609], ["Se", 0.001, 0.6715, 0.9996], ["Se", 0.0027, 0.6706, 0.1243], ["W", 0.1691, 0.1703, 0.0612], ["Se", 0.8358, 0.8362, 0.9998], ["Se", 0.8349, 0.8379, 0.1243], ["W", 0.3361, 0.5035, 0.0614], ["Se", 0.0035, 0.1709, 0.998], ["Se", 0.0026, 0.1708, 0.1239], ["W", 0.5014, 0.8362, 0.0606], ["Se", 0.1698, 0.5036, 0.9987], ["Se", 0.1691, 0.5042, 0.1237], ["W", 0.502, 0.3372, 0.0614], ["Se", 0.1684, 0.0034, 0.9983], ["Se", 0.1701, 0.0049, 0.1243], ["W", 0.6677, 0.6697, 0.0617], ["Se", 0.3357, 0.3369, 0.9984], ["Se", 0.3355, 0.3367, 0.1242], ["W", 0.8377, 0.0049, 0.0609], ["Se", 0.5021, 0.6697, 0.9984], ["Se", 0.5016, 0.6716, 0.1241], ["W", 0.6694, 0.1721, 0.0607], ["Se", 0.3346, 0.8368, 0.998], ["Se", 0.3351, 0.837, 0.123], ["W", 0.8349, 0.5039, 0.0617], ["Se", 0.5019, 0.171, 0.9984], ["Se", 0.5024, 0.1699, 0.1237], ["W", 0.0028, 0.8384, 0.062], ["Se", 0.6688, 0.5039, 0.9987], ["Se", 0.6681, 0.5032, 0.1245], ["W", 0.0028, 0.3369, 0.0611], ["Se", 0.6696, 0.0042, 0.9984], ["Se", 0.67, 0.0045, 0.1221], ["Al", 0.7458, 0.0542, 0.3555], ["O", 0.9364, 0.686, 0.8372], ["Al", 0.5457, 0.0599, 0.8263], ["O", 0.436, 0.6314, 0.4677], ["O", 0.4221, 0.6809, 0.3663], ["Al", 0.7053, 0.9656, 0.4627], ["O", 0.6944, 0.8344, 0.5057], ["O", 0.2718, 0.4008, 0.6298], ["Al", 0.9771, 0.569, 0.8581], ["Al", 0.0969, 0.8367, 0.4888], ["Tm", 0.0778, 0.5646, 0.5098], ["Al", 0.646, 0.1984, 0.4037], ["Al", 0.7124, 0.4218, 0.695], ["O", 0.4806, 0.6402, 0.5693], ["Tm", 0.8697, 0.4084, 0.3429], ["O", 0.9185, 0.3381, 0.5009], ["O", 0.7433, 0.4933, 0.3077], ["Tm", 0.4553, 0.4032, 0.6648], ["Al", 0.2252, 0.0001, 0.8194], ["O", 0.0443, 0.9003, 0.701], ["Al", 0.8436, 0.0397, 0.6139], ["O", 0.7986, 0.6356, 0.521], ["O", 0.2433, 0.4222, 0.8042], ["O", 0.7502, 0.3702, 0.4147], ["O", 0.67, 0.9088, 0.615], ["Al", 0.2795, 0.4852, 0.4687], ["O", 0.6726, 0.5227, 0.657], ["O", 0.9093, 0.9901, 0.566], ["O", 0.4796, 0.1101, 0.4231], ["O", 0.8141, 0.1824, 0.6025], ["O", 0.5009, 0.6347, 0.6658], ["O", 0.2126, 0.4816, 0.529], ["O", 0.405, 0.8305, 0.6713], ["O", 0.8138, 0.4165, 0.8617], ["O", 0.4371, 0.2987, 0.5924], ["Tm", 0.72, 0.5106, 0.4582], ["O", 0.3102, 0.6183, 0.7369], ["O", 0.0184, 0.6768, 0.456], ["Tm", 0.8796, 0.8505, 0.3703], ["O", 0.6945, 0.7262, 0.3224], ["Al", 0.1228, 0.2644, 0.6602], ["Al", 0.015, 0.0563, 0.5145], ["Al", 0.5988, 0.9939, 0.5807], ["Tm", 0.989, 0.0327, 0.7404], ["O", 0.528, 0.3671, 0.4873], ["O", 0.2814, 0.8103, 0.4058], ["Al", 0.3324, 0.3493, 0.3748], ["O", 0.2149, 0.1655, 0.6502], ["O", 0.8751, 0.2929, 0.7394], ["O", 0.2228, 0.9777, 0.4562], ["O", 0.775, 0.6463, 0.3969], ["O", 0.0029, 0.5756, 0.5841], ["O", 0.0363, 0.3731, 0.6587], ["Tm", 0.2035, 0.5515, 0.3368], ["Al", 0.82, 0.377, 0.7906], ["O", 0.8903, 0.8546, 0.7872], ["Tm", 0.9801, 0.7162, 0.7521], ["O", 0.7389, 0.116, 0.4255], ["O", 0.0945, 0.6081, 0.9046], ["O", 0.9836, 0.3203, 0.3943], ["Al", 0.0966, 0.7244, 0.396], ["O", 0.0783, 0.6257, 0.7004], ["O", 0.6045, 0.9205, 0.3194], ["Al", 0.0299, 0.2634, 0.3387], ["O", 0.8064, 0.0286, 0.764], ["Al", 0.5326, 0.2865, 0.5435], ["O", 0.2094, 0.3595, 0.339], ["O", 0.3172, 0.7315, 0.2826], ["O", 0.7018, 0.1846, 0.3416], ["O", 0.4208, 0.016, 0.3106], ["O", 0.5351, 0.6831, 0.8006], ["Al", 0.3972, 0.5503, 0.7756], ["O", 0.9996, 0.4963, 0.8031], ["Al", 0.3664, 0.6648, 0.6747], ["O", 0.5156, 0.8701, 0.4559], ["O", 0.5061, 0.9447, 0.2216], ["Tm", 0.2901, 0.002, 0.3744], ["Al", 0.819, 0.8023, 0.5373], ["Al", 0.1965, 0.0063, 0.6712], ["O", 0.9765, 0.8872, 0.4989], ["Tm", 0.3059, 0.8491, 0.6042], ["O", 0.4084, 0.415, 0.743], ["Al", 0.7865, 0.2481, 0.545], ["Al", 0.5145, 0.7505, 0.5152], ["Al", 0.7191, 0.1144, 0.7519], ["O", 0.1852, 0.1583, 0.5305], ["O", 0.9117, 0.0869, 0.3391], ["O", 0.1061, 0.9579, 0.8667], ["O", 0.6843, 0.2073, 0.8006], ["Al", 0.8499, 0.2675, 0.6688], ["O", 0.7058, 0.3453, 0.5536], ["Al", 0.6635, 0.5657, 0.3451], ["O", 0.5458, 0.965, 0.7723], ["O", 0.2973, 0.1832, 0.3814], ["Al", 0.9462, 0.8405, 0.8487], ["O", 0.3926, 0.0475, 0.8328], ["O", 0.1262, 0.2669, 0.7275], ["Tm", 0.7994, 0.5521, 0.5936], ["O", 0.6146, 0.9818, 0.8664], ["O", 0.457, 0.8532, 0.5502], ["Al", 0.5169, 0.1157, 0.6727], ["O", 0.0488, 0.5957, 0.3537], ["O", 0.346, 0.0136, 0.6965], ["Al", 0.4653, 0.9008, 0.2832], ["O", 0.1767, 0.8486, 0.7817], ["O", 0.0703, 0.8541, 0.3693], ["O", 0.8078, 0.8445, 0.8793], ["O", 0.5508, 0.2775, 0.6894], ["O", 0.2053, 0.7953, 0.5248], ["Tm", 0.3988, 0.9603, 0.4852], ["Tm", 0.3429, 0.8536, 0.745], ["Al", 0.046, 0.5329, 0.6439], ["O", 0.8359, 0.4158, 0.6541], ["O", 0.207, 0.5677, 0.4343], ["Al", 0.6127, 0.7269, 0.6173], ["O", 0.0137, 0.3806, 0.3001], ["Tm", 0.6935, 0.8654, 0.8152], ["Al", 0.2773, 0.1436, 0.5839], ["O", 0.6776, 0.1311, 0.6887], ["O", 0.7196, 0.8953, 0.3979], ["O", 0.787, 0.4863, 0.7528], ["O", 0.2813, 0.3536, 0.4395], ["O", 0.2003, 0.1218, 0.7821], ["Al", 0.5923, 0.7803, 0.3522], ["O", 0.2138, 0.9723, 0.6062], ["Tm", 0.33, 0.2016, 0.4649], ["Al", 0.3752, 0.7225, 0.4241], ["Al", 0.9106, 0.2356, 0.4492], ["O", 0.9518, 0.1119, 0.6638], ["O", 0.4033, 0.1206, 0.5289], ["O", 0.2435, 0.6174, 0.6221], ["O", 0.9216, 0.0946, 0.4708], ["O", 0.7616, 0.734, 0.5987], ["Tm", 0.0982, 0.445, 0.7491], ["O", 0.5036, 0.0539, 0.6105], ["Al", 0.3042, 0.5245, 0.5855], ["Al", 0.2539, 0.2916, 0.7712], ["O", 0.5013, 0.457, 0.362], ["O", 0.6761, 0.0794, 0.5218], ["H", 0.7175, 0.4777, 0.2727], ["H", 0.2795, 0.7185, 0.2491], ["H", 0.5075, 0.0998, 0.3127], ["H", 0.5866, 0.9527, 0.207], ["H", 0.7341, 0.4096, 0.8765], ["H", 0.634, 0.0006, 0.9018], ["H", 0.1617, 0.7016, 0.9081], ["H", 0.8015, 0.8467, 0.9155]]}, "structure_after_r2scan": {"lattice_angstrom": [[11.424, 0.0, 0.0], [-5.712, 9.894, 0.0], [0.0, 0.0, 26.51]], "sites_fractional": [["W", 0.2136, 0.7604, 0.0612], ["Se", 0.8807, 0.4269, 0.9988], ["Se", 0.8806, 0.4273, 0.1247], ["W", 0.3801, 0.094, 0.0609], ["Se", 0.0467, 0.7615, 0.9987], ["Se", 0.0477, 0.7607, 0.1246], ["W", 0.2138, 0.2605, 0.0616], ["Se", 0.8814, 0.9282, 0.9994], ["Se", 0.8807, 0.9276, 0.1246], ["W", 0.3814, 0.5941, 0.062], ["Se", 0.0475, 0.2613, 0.9985], ["Se", 0.0476, 0.2609, 0.1248], ["W", 0.5464, 0.9265, 0.0615], ["Se", 0.2153, 0.5933, 0.999], ["Se", 0.2145, 0.5948, 0.1248], ["W", 0.5473, 0.4271, 0.0615], ["Se", 0.2133, 0.0941, 0.9981], ["Se", 0.2147, 0.0944, 0.1246], ["W", 0.7136, 0.7602, 0.0616], ["Se", 0.3805, 0.4273, 0.9986], ["Se", 0.3808, 0.4268, 0.1247], ["W", 0.8811, 0.095, 0.0617], ["Se", 0.5471, 0.7601, 0.9985], ["Se", 0.5479, 0.7608, 0.1246], ["W", 0.7137, 0.2609, 0.0617], ["Se", 0.3802, 0.9269, 0.9979], ["Se", 0.3793, 0.9275, 0.1238], ["W", 0.8808, 0.594, 0.0616], ["Se", 0.5477, 0.261, 0.9982], ["Se", 0.5465, 0.2599, 0.1244], ["W", 0.0482, 0.9279, 0.0618], ["Se", 0.7142, 0.5938, 0.9984], ["Se", 0.7139, 0.5937, 0.1246], ["W", 0.0476, 0.4275, 0.0618], ["Se", 0.7138, 0.0941, 0.9987], ["Se", 0.7134, 0.0937, 0.1243], ["Al", 0.735, 0.0319, 0.356], ["O", 0.9179, 0.6585, 0.8345], ["Al", 0.537, 0.0304, 0.826], ["O", 0.423, 0.6104, 0.4682], ["O", 0.4112, 0.658, 0.3665], ["Al", 0.6939, 0.9457, 0.4634], ["O", 0.6831, 0.8137, 0.506], ["O", 0.2608, 0.3775, 0.6297], ["Al", 0.9501, 0.539, 0.8596], ["Al", 0.0853, 0.8167, 0.4876], ["Tm", 0.0678, 0.5456, 0.5099], ["Al", 0.6348, 0.1769, 0.4028], ["Al", 0.701, 0.3962, 0.6947], ["O", 0.4688, 0.618, 0.5695], ["Tm", 0.8584, 0.3846, 0.3407], ["O", 0.9053, 0.3188, 0.5002], ["O", 0.734, 0.474, 0.3074], ["Tm", 0.445, 0.3823, 0.6651], ["Al", 0.2096, 0.971, 0.8169], ["O", 0.0304, 0.8743, 0.6984], ["Al", 0.833, 0.0171, 0.6135], ["O", 0.7977, 0.6194, 0.5216], ["O", 0.2312, 0.3977, 0.805], ["O", 0.7413, 0.3487, 0.4129], ["O", 0.659, 0.8871, 0.6145], ["Al", 0.2673, 0.4635, 0.4689], ["O", 0.6645, 0.5019, 0.6583], ["O", 0.9001, 0.9674, 0.5658], ["O", 0.4685, 0.0894, 0.4225], ["O", 0.8029, 0.1595, 0.6019], ["O", 0.4898, 0.6127, 0.6661], ["O", 0.2009, 0.4616, 0.5295], ["O", 0.3929, 0.8092, 0.6734], ["O", 0.7821, 0.3926, 0.8612], ["O", 0.427, 0.2795, 0.592], ["Tm", 0.7186, 0.4908, 0.459], ["O", 0.2994, 0.5949, 0.7386], ["O", 0.0066, 0.6555, 0.455], ["Tm", 0.8709, 0.8326, 0.372], ["O", 0.6872, 0.7073, 0.3237], ["Al", 0.1125, 0.2426, 0.6604], ["Al", 0.0049, 0.037, 0.514], ["Al", 0.5873, 0.9724, 0.5806], ["Tm", 0.9785, 0.0098, 0.739], ["O", 0.523, 0.3487, 0.4871], ["O", 0.2696, 0.7872, 0.4043], ["Al", 0.3234, 0.3291, 0.3744], ["O", 0.2052, 0.1437, 0.6507], ["O", 0.8626, 0.2696, 0.739], ["O", 0.2136, 0.9571, 0.4552], ["O", 0.7668, 0.6254, 0.3974], ["O", 0.9972, 0.5568, 0.5854], ["O", 0.0251, 0.349, 0.6587], ["Tm", 0.1927, 0.5293, 0.337], ["Al", 0.8037, 0.3499, 0.7914], ["O", 0.8783, 0.8309, 0.7862], ["Tm", 0.9605, 0.6904, 0.7504], ["O", 0.7275, 0.095, 0.4251], ["O", 0.0609, 0.5925, 0.9094], ["O", 0.9717, 0.2985, 0.3933], ["Al", 0.0848, 0.7013, 0.395], ["O", 0.0631, 0.5957, 0.7026], ["O", 0.5945, 0.8975, 0.3208], ["Al", 0.0199, 0.2405, 0.3384], ["O", 0.8022, 0.0105, 0.7649], ["Al", 0.524, 0.2676, 0.5437], ["O", 0.1997, 0.3382, 0.3387], ["O", 0.3081, 0.7078, 0.2813], ["O", 0.6904, 0.1615, 0.3408], ["O", 0.4123, 0.9907, 0.3087], ["O", 0.5262, 0.6554, 0.8018], ["Al", 0.3859, 0.5255, 0.7768], ["O", 0.9811, 0.4586, 0.8088], ["Al", 0.357, 0.6447, 0.6768], ["O", 0.504, 0.8493, 0.4557], ["O", 0.5065, 0.9069, 0.2206], ["Tm", 0.2809, 0.98, 0.3731], ["Al", 0.8097, 0.7829, 0.5372], ["Al", 0.1852, 0.9834, 0.6704], ["O", 0.9647, 0.8687, 0.496], ["Tm", 0.2943, 0.8252, 0.6051], ["O", 0.3958, 0.3902, 0.7435], ["Al", 0.7751, 0.227, 0.5449], ["Al", 0.5033, 0.7288, 0.5156], ["Al", 0.7107, 0.0905, 0.7516], ["O", 0.1754, 0.1374, 0.5299], ["O", 0.901, 0.0638, 0.34], ["O", 0.0952, 0.9285, 0.8658], ["O", 0.6715, 0.1796, 0.8005], ["Al", 0.8386, 0.2439, 0.6686], ["O", 0.6975, 0.3273, 0.5537], ["Al", 0.655, 0.5461, 0.3456], ["O", 0.5435, 0.9355, 0.7732], ["O", 0.2889, 0.163, 0.3807], ["Al", 0.9333, 0.8148, 0.8478], ["O", 0.3765, 0.0036, 0.8241], ["O", 0.1142, 0.244, 0.7279], ["Tm", 0.7932, 0.5346, 0.595], ["O", 0.6045, 0.9567, 0.8682], ["O", 0.445, 0.8306, 0.5504], ["Al", 0.505, 0.0918, 0.6726], ["O", 0.0369, 0.5732, 0.3525], ["O", 0.3339, 0.9908, 0.6967], ["Al", 0.458, 0.875, 0.2822], ["O", 0.1558, 0.8206, 0.7792], ["O", 0.0604, 0.8325, 0.369], ["O", 0.7987, 0.8231, 0.8795], ["O", 0.5387, 0.2538, 0.6888], ["O", 0.1931, 0.7747, 0.524], ["Tm", 0.3885, 0.9401, 0.4857], ["Tm", 0.3328, 0.8351, 0.748], ["Al", 0.0368, 0.5093, 0.6448], ["O", 0.8244, 0.3916, 0.6535], ["O", 0.1943, 0.5456, 0.4344], ["Al", 0.6008, 0.7052, 0.6174], ["O", 0.0032, 0.3569, 0.2994], ["Tm", 0.6828, 0.8427, 0.8146], ["Al", 0.2681, 0.1233, 0.5833], ["O", 0.6655, 0.1063, 0.6886], ["O", 0.7088, 0.8736, 0.3994], ["O", 0.7756, 0.4605, 0.7526], ["O", 0.2726, 0.334, 0.4391], ["O", 0.1874, 0.0964, 0.7817], ["Al", 0.5822, 0.7577, 0.3536], ["O", 0.2052, 0.952, 0.6055], ["Tm", 0.3238, 0.1826, 0.464], ["Al", 0.3637, 0.7009, 0.4241], ["Al", 0.8989, 0.2163, 0.4486], ["O", 0.9406, 0.0892, 0.6635], ["O", 0.3947, 0.1024, 0.5286], ["O", 0.234, 0.5953, 0.6239], ["O", 0.9094, 0.0759, 0.4713], ["O", 0.7488, 0.7117, 0.5982], ["Tm", 0.0847, 0.4214, 0.751], ["O", 0.4907, 0.0302, 0.6105], ["Al", 0.2928, 0.5029, 0.5862], ["Al", 0.2414, 0.2673, 0.7717], ["O", 0.4922, 0.4376, 0.3619], ["O", 0.6628, 0.058, 0.5214], ["H", 0.7118, 0.4644, 0.2721], ["H", 0.2748, 0.6907, 0.247], ["H", 0.4992, 0.0743, 0.3114], ["H", 0.5992, 0.9621, 0.211], ["H", 0.7065, 0.4033, 0.87], ["H", 0.6306, 0.984, 0.9026], ["H", 0.1207, 0.6888, 0.9097], ["H", 0.8062, 0.8487, 0.9144]]}, "definitions": "The barrier for holes is the channel's valence edge less the insulator's, and that for electrons is the insulator's conduction edge less the channel's. By our own rule, the glass's valence edge passes over one filled level for every 20 anions, which in oxides usually puts it 0.2 to 0.7 eV under the highest, and with nitrogen can put it further. Its conduction edge passes over up to as many empty levels that are spread over fewer than ten atoms.", "run_times": ["r²SCAN and HSE06 on the channel in our DFT code, 2 runs (3 to 12 atoms): 24 to 45 s each on 16 vCPUs (AMD EPYC, Intel Xeon).", "melt, quench and vibrations of the glass with PET-MAD, 6 runs (115 atoms): 1,409 to 2,331 s each on 4 vCPUs (AMD EPYC, Intel Xeon).", "r²SCAN relaxation of the glass in our DFT code, 6 runs (115 atoms): 147 to 387 s each on 16 vCPUs (AMD EPYC).", "levels of the glass in our DFT code, once with HSE06 and twice with dielectric-dependent PBE0, 6 runs (115 atoms): 240 to 818 s each on 16 vCPUs (AMD EPYC, Intel Xeon).", "melt and quench of the film with PET-MAD, 16 runs (147 atoms): 2,008 to 3,224 s each on 4 vCPUs (AMD EPYC).", "relaxation of the sheet on the film with PET-MAD and D3, 16 runs (183 atoms): 405 to 736 s each on 4 vCPUs (AMD EPYC, Intel Xeon).", "r²SCAN+rVV10 relaxation of the stack in our DFT code, 16 runs (183 atoms): 72 to 157 s each on 16 vCPUs (AMD EPYC)."]}